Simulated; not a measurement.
{"material": "amorphous SiO₂/largely crystalline HfO₂ with an oxide layer of 50% Ca and 50% Mg, at 10.9×10¹⁴ cations/cm²", "family": "thinner and thicker dipole layers between amorphous silica and largely crystalline hafnia", "design": {"dopant": "Ca", "codopant": "Mg", "share": 50, "cations": 12}, "added_cations_1e14_per_cm2": {"Ca": 5.44, "Mg": 5.44}, "method": "Learned potentials made this structure. NEP89 quenched the two films, and PET-MAD relaxed them, and then, with every mass set to 25 u, melted the middle of the stack at 5000 K, held it at 3200 K for 4.5 ps, cooled it to 1400 K in 9 ps and then to 100 K, and relaxed it. r²SCAN at 500 eV (PAW, Γ point, dipole correction) then relaxed it for up to 12 steps, towards 0.12 eV/Å. Atoms tagged 0 stayed where the potentials put them, and those tagged 2 moved as one body. The undoped stacks' and crystalline oxides' values were calculated beforehand in the DFT code, with the same PAW files. A threshold shift is the vacuum step of a blank, which is the same stack with a layer of HfO₂, less this stack's. The blank's layer has as many cations as this one. What HSE06 adds to the blank is taken from a blank with eight. No cell was tested for whether bonds still join the silica to the hafnia.", "check_against_measurements": "At this dose the method failed its check. With La, Al and Y, mean shifts from the blank were 0.37 V off, where predicting no shift gives 0.29, though the three came out in the measured order. From the stack with no layer, which wasn't the check's zero, they were 0.20 V off. The measured values were interpolated or scaled from other doses, and the other elements and quantities are unchecked at this one. No measured shift was compared for Ca. Measured with Mg alone, in other stacks: −0.2 V (Ritzenthaler et al., ICICDT 2015) and −0.5 V (Sato et al., VLSI Symposium 2008), both at unknown doses.", "limits": "There is no silicon channel, gate metal or fixed charge, and the layer was put at the interface by hand. The potentials have no explicit long-range electrostatics. PET-MAD's energies favour large dipoles more than r²SCAN's do, so it probably exaggerates differences between layers. The slab's free faces can set its gap. The melt's height is fixed by an assumed volume for each oxide, which the added thickness mostly repeats.", "note": "This is one small glass. Its step scatters from glass to glass by 0.6 to 1.2 V, depending on the layer, so only the mean of many is a prediction. A state's shares are as the DFT code divides it among the atoms, and another division would give other shares.", "zero_of_the_shifts": "The blank only adds HfO₂ to HfO₂, which should shift nothing, yet its vacuum step lies 0.41 ± 0.05 V from that of the stack with no layer, for an unknown cause. So the zero of these shifts is unsure by about that much, and those from the blank were mostly more negative than the measured ones.", "threshold_shift_of_all_cells_V": {"mean": -1.0, "standard_error": 0.08, "cells": 127, "mean_from_the_stack_with_no_layer": -0.579}, "r2SCAN": {"vacuum_step_hafnia_less_silica_eV": -0.973, "slab_gap_eV": 3.999, "highest_filled_state_shares": {"O": 0.95, "Si": 0.01, "Hf": 0.03, "Ca": 0.01, "Mg": 0.01}, "lowest_empty_state_shares": {"O": 0.4, "Si": 0.0, "Hf": 0.59, "Ca": 0.0, "Mg": 0.0}, "threshold_shift_V": -0.91, "largest_force_left_eV_per_angstrom": 0.06, "dopants": {"Ca": {"effective_coordination_number": 5.38, "oxygen_bond_angstrom": 2.353, "share_of_its_oxygens_on_Si": 0.44, "share_of_its_oxygens_on_Hf": 0.56}, "Mg": {"effective_coordination_number": 3.63, "oxygen_bond_angstrom": 1.958, "share_of_its_oxygens_on_Si": 0.43, "share_of_its_oxygens_on_Hf": 0.57}}, "Si_O_Si_bridges": 42, "oxygens_on_one_Si": 12, "O_O_bonds": 0}, "structure_from_the_learned_potentials": {"cell_angstrom": [10.5, 10.5, 29.0], "elements": "O O O Si O O O Si Si Si O O O O Si O O O O O O O O O O Si Si O O O Si Si O Si O O Si O O O Si Si Si O Si O O Si O O O O O O O O Si O Si O O Si Si O Si O Si Si O Si O O O Hf O O Hf O O Hf O O O Hf O O Hf Hf Hf O O Hf Hf O O O Hf Hf O O O O O O O Hf O Hf Hf Hf O O O O O O O Hf O O Hf O O Hf O Hf O O O Hf Hf O Hf O O O O O O O O Hf Hf O Ca Mg Mg Mg Ca Mg O Ca Ca O O O O O O Mg O Ca Ca O O Mg O O", "tags": "100111011010110110000010100110101110001000001010011100100010110000110111221221111112122221112211212222122111121212221111221121111111212112222121111111111111111111111111", "positions_angstrom": [[4.998, 10.233, 14.512], [8.244, 7.063, 5.068], [1.873, 1.411, 6.887], [1.609, 1.752, 11.747], [1.161, 2.634, 12.982], [2.308, 6.146, 10.061], [1.326, 9.439, 7.157], [7.524, 5.847, 11.252], [0.322, 3.063, 9.217], [7.905, 9.722, 8.364], [5.198, 2.875, 12.962], [9.821, 8.393, 6.346], [8.477, 7.071, 11.639], [1.677, 9.543, 15.698], [4.308, 3.884, 6.277], [1.675, 0.118, 11.832], [4.507, 3.778, 10.405], [9.495, 9.501, 8.693], [7.973, 9.884, 5.153], [5.726, 4.216, 5.553], [7.394, 2.097, 5.421], [3.8, 10.243, 7.382], [10.315, 0.762, 14.69], [7.485, 3.846, 7.47], [7.519, 5.632, 9.556], [7.238, 3.66, 5.857], [0.405, 1.994, 6.637], [0.421, 2.254, 10.647], [7.96, 4.475, 11.996], [1.698, 5.361, 7.623], [4.906, 6.284, 13.099], [2.68, 9.256, 8.004], [3.163, 2.012, 11.436], [2.674, 9.582, 11.042], [9.682, 4.251, 9.278], [7.784, 0.582, 7.483], [1.443, 4.853, 6.093], [3.001, 4.612, 5.582], [5.042, 5.405, 14.439], [8.394, 4.509, 5.078], [8.338, 4.94, 8.328], [3.43, 1.327, 7.277], [1.965, 6.646, 8.563], [0.536, 7.417, 8.62], [5.845, 10.273, 10.864], [4.382, 4.26, 7.881], [1.923, 3.5, 9.132], [0.031, 8.687, 7.749], [7.431, 8.528, 7.325], [2.228, 9.671, 9.495], [2.292, 8.176, 11.717], [4.828, 7.864, 13.601], [0.649, 3.451, 6.0], [0.347, 5.81, 5.29], [6.874, 9.817, 9.652], [4.195, 2.248, 6.19], [9.213, 5.822, 5.605], [9.158, 5.789, 7.232], [4.701, 2.546, 11.485], [9.852, 1.128, 5.757], [3.485, 5.945, 12.414], [0.148, 9.704, 15.178], [8.248, 0.815, 5.929], [3.086, 7.684, 7.944], [8.273, 8.459, 5.91], [10.147, 2.132, 8.032], [2.211, 6.559, 11.651], [3.596, 3.467, 9.095], [3.798, 1.894, 8.749], [5.878, 9.123, 13.731], [10.286, 4.327, 17.791], [6.033, 6.141, 11.937], [9.29, 0.996, 21.656], [5.366, 9.833, 22.357], [7.37, 0.52, 17.543], [4.092, 2.69, 23.554], [5.565, 6.154, 22.044], [9.936, 1.575, 17.499], [9.645, 7.912, 21.224], [3.884, 4.221, 19.49], [2.112, 6.412, 20.075], [10.128, 5.826, 19.96], [4.986, 2.331, 15.973], [2.985, 7.716, 23.301], [2.14, 0.758, 18.009], [1.198, 4.366, 21.861], [5.459, 2.62, 22.014], [7.919, 0.954, 23.192], [0.528, 6.363, 21.844], [5.089, 2.539, 19.703], [7.729, 2.529, 19.252], [8.939, 0.878, 19.174], [2.745, 4.369, 23.163], [3.546, 9.671, 23.749], [9.109, 3.856, 21.456], [7.33, 6.953, 20.997], [0.127, 2.564, 22.121], [3.552, 0.763, 19.556], [6.165, 8.102, 22.846], [7.014, 5.941, 23.541], [3.952, 4.274, 21.518], [6.48, 4.339, 21.637], [2.556, 2.557, 19.707], [8.879, 9.475, 23.154], [1.291, 8.311, 22.391], [1.095, 6.12, 18.177], [4.868, 7.877, 17.772], [6.246, 9.489, 18.487], [9.062, 4.057, 19.474], [8.14, 7.575, 22.715], [4.865, 0.533, 17.981], [9.288, 2.623, 23.674], [5.172, 9.467, 20.141], [1.614, 2.699, 23.726], [1.716, 6.125, 23.605], [1.269, 0.708, 22.186], [2.598, 9.536, 19.878], [8.683, 7.389, 19.439], [9.919, 4.399, 14.629], [4.928, 6.067, 19.748], [10.377, 9.804, 21.592], [4.019, 7.744, 21.642], [1.762, 6.085, 15.943], [6.091, 2.37, 17.705], [6.303, 0.01, 23.932], [6.212, 6.106, 17.753], [10.453, 10.049, 19.635], [1.891, 2.65, 16.115], [7.943, 9.567, 19.646], [3.574, 7.803, 19.565], [1.218, 2.619, 18.081], [7.581, 1.62, 14.349], [8.052, 4.267, 23.039], [9.518, 9.696, 16.386], [6.582, 0.892, 21.627], [2.228, 7.816, 17.954], [10.408, 2.447, 19.837], [6.813, 2.706, 23.522], [9.444, 6.0, 23.051], [3.969, 0.894, 21.678], [4.17, 5.982, 23.563], [8.584, 1.101, 15.936], [2.845, 1.09, 23.325], [5.166, 4.319, 17.75], [10.108, 4.186, 12.12], [0.546, 2.658, 14.744], [1.214, 9.512, 18.223], [8.614, 8.443, 12.907], [3.53, 4.236, 15.871], [5.679, 1.528, 14.298], [7.278, 8.655, 14.383], [3.273, 0.773, 16.059], [6.98, 4.062, 14.028], [6.49, 9.657, 12.252], [7.724, 2.95, 16.586], [4.303, 9.719, 10.945], [7.34, 7.865, 17.907], [7.382, 5.741, 16.161], [7.748, 5.509, 18.872], [8.915, 4.475, 16.348], [9.996, 7.331, 17.856], [3.162, 7.824, 15.895], [8.546, 7.726, 16.012], [10.175, 8.406, 14.234], [0.938, 5.986, 12.451], [0.594, 6.058, 14.392], [2.431, 4.476, 18.09], [5.716, 1.384, 10.895]]}, "structure_after_r2SCAN": {"cell_angstrom": [10.5, 10.5, 29.0], "elements": "O O O Si O O O Si Si Si O O O O Si O O O O O O O O O O Si Si O O O Si Si O Si O O Si O O O Si Si Si O Si O O Si O O O O O O O O Si O Si O O Si Si O Si O Si Si O Si O O O Hf O O Hf O O Hf O O O Hf O O Hf Hf Hf O O Hf Hf O O O Hf Hf O O O O O O O Hf O Hf Hf Hf O O O O O O O Hf O O Hf O O Hf O Hf O O O Hf Hf O Hf O O O O O O O O Hf Hf O Ca Mg Mg Mg Ca Mg O Ca Ca O O O O O O Mg O Ca Ca O O Mg O O", "tags": "100111011010110110000010100110101110001000001010011100100010110000110111221221111112122221112211212222122111121212221111221121111111212112222121111111111111111111111111", "positions_angstrom": [[5.214, 10.25, 14.432], [8.244, 7.063, 5.068], [1.873, 1.411, 6.887], [1.684, 1.777, 11.667], [1.36, 2.827, 12.8], [2.397, 6.137, 10.022], [1.326, 9.439, 7.157], [7.532, 6.015, 11.157], [0.318, 3.052, 9.215], [7.905, 9.722, 8.364], [5.243, 2.9, 12.877], [9.821, 8.393, 6.346], [8.45, 7.29, 11.409], [1.926, 9.632, 15.487], [4.308, 3.884, 6.277], [1.722, 0.142, 11.852], [4.481, 3.828, 10.384], [9.495, 9.501, 8.693], [7.973, 9.884, 5.153], [5.726, 4.216, 5.553], [7.394, 2.097, 5.421], [3.8, 10.243, 7.382], [10.643, 0.888, 14.404], [7.485, 3.846, 7.47], [7.518, 5.662, 9.502], [7.238, 3.66, 5.857], [0.405, 1.994, 6.637], [0.435, 2.177, 10.598], [7.978, 4.73, 12.039], [1.698, 5.361, 7.623], [5.002, 6.371, 12.92], [2.68, 9.256, 8.004], [3.249, 1.925, 11.317], [2.711, 9.622, 11.027], [9.674, 4.238, 9.285], [7.784, 0.582, 7.483], [1.443, 4.853, 6.093], [3.001, 4.612, 5.582], [5.293, 5.522, 14.244], [8.394, 4.509, 5.078], [8.338, 4.94, 8.328], [3.43, 1.327, 7.277], [1.965, 6.646, 8.563], [0.536, 7.417, 8.62], [5.862, 10.34, 10.793], [4.382, 4.26, 7.881], [1.914, 3.51, 9.138], [0.031, 8.687, 7.749], [7.431, 8.528, 7.325], [2.237, 9.706, 9.488], [2.359, 8.195, 11.666], [4.927, 7.948, 13.439], [0.649, 3.451, 6.0], [0.347, 5.81, 5.29], [6.857, 9.826, 9.602], [4.195, 2.248, 6.19], [9.213, 5.822, 5.605], [9.158, 5.789, 7.232], [4.74, 2.573, 11.41], [9.852, 1.128, 5.757], [3.492, 5.996, 12.451], [0.423, 9.828, 14.894], [8.248, 0.815, 5.929], [3.086, 7.684, 7.944], [8.273, 8.459, 5.91], [10.147, 2.132, 8.032], [2.26, 6.582, 11.586], [3.583, 3.472, 9.083], [3.798, 1.894, 8.749], [6.043, 9.143, 13.6], [10.701, 4.397, 17.478], [5.978, 6.316, 11.642], [9.78, 1.082, 21.296], [5.856, 9.919, 21.997], [7.742, 0.65, 17.222], [4.582, 2.776, 23.194], [6.056, 6.24, 21.684], [10.341, 1.692, 17.144], [10.121, 8.011, 20.852], [4.308, 4.315, 19.155], [2.584, 6.478, 19.753], [10.582, 5.93, 19.603], [5.388, 2.438, 15.668], [3.476, 7.802, 22.941], [2.549, 0.858, 17.719], [1.688, 4.452, 21.501], [5.95, 2.706, 21.654], [8.41, 1.04, 22.832], [1.018, 6.449, 21.484], [5.53, 2.628, 19.364], [8.173, 2.638, 18.888], [9.373, 0.968, 18.816], [3.236, 4.455, 22.804], [4.037, 9.757, 23.389], [9.609, 3.955, 21.116], [7.818, 7.013, 20.633], [0.617, 2.65, 21.761], [3.98, 0.848, 19.235], [6.655, 8.188, 22.486], [7.504, 6.027, 23.181], [4.442, 4.36, 21.158], [6.97, 4.425, 21.277], [3.0, 2.65, 19.408], [9.37, 9.561, 22.794], [1.781, 8.397, 22.031], [1.511, 6.192, 17.851], [5.262, 7.983, 17.413], [6.663, 9.582, 18.122], [9.486, 4.158, 19.156], [8.631, 7.661, 22.356], [5.254, 0.624, 17.645], [9.778, 2.709, 23.314], [5.623, 9.554, 19.784], [2.105, 2.785, 23.366], [2.206, 6.211, 23.245], [1.76, 0.794, 21.826], [3.035, 9.618, 19.554], [9.13, 7.483, 19.072], [10.207, 4.408, 14.462], [5.39, 6.165, 19.379], [10.867, 9.89, 21.232], [4.509, 7.83, 21.282], [2.143, 6.128, 15.689], [6.472, 2.451, 17.402], [6.793, 0.096, 23.572], [6.583, 6.213, 17.444], [10.891, 10.139, 19.266], [2.301, 2.727, 15.828], [8.375, 9.66, 19.263], [4.01, 7.896, 19.222], [1.634, 2.711, 17.794], [7.856, 1.569, 14.015], [8.542, 4.353, 22.679], [9.769, 9.815, 16.084], [7.073, 0.978, 21.267], [2.627, 7.895, 17.639], [10.845, 2.533, 19.497], [7.303, 2.792, 23.162], [9.934, 6.086, 22.692], [4.459, 0.98, 21.318], [4.661, 6.068, 23.203], [8.908, 1.222, 15.606], [3.335, 1.176, 22.965], [5.562, 4.409, 17.42], [10.096, 4.198, 12.052], [0.867, 2.748, 14.596], [1.646, 9.613, 17.846], [8.804, 8.6, 12.692], [3.879, 4.306, 15.595], [5.97, 1.502, 14.019], [7.447, 8.628, 14.176], [3.628, 0.868, 15.777], [7.11, 4.122, 14.098], [6.568, 9.79, 12.161], [8.065, 3.064, 16.208], [4.336, 9.771, 10.92], [7.739, 7.935, 17.589], [7.693, 5.824, 15.812], [8.205, 5.576, 18.458], [9.233, 4.609, 16.152], [10.382, 7.348, 17.438], [3.492, 7.927, 15.565], [8.897, 7.794, 15.674], [10.402, 8.61, 13.911], [0.946, 6.006, 12.284], [0.942, 5.918, 14.223], [2.832, 4.552, 17.781], [5.777, 1.451, 10.782]]}, "run_times": ["melt and quench of 2 cells with the learned potential PET-MAD, 64 runs (168 atoms): 3,122 to 6,261 s each on 4 vCPUs (AMD EPYC, Intel Xeon).", "r²SCAN relaxation, 127 runs (168 atoms): 114 to 1,164 s each on 16 vCPUs (AMD EPYC, Intel Xeon).", "HSE06 single point, 4 runs (168 atoms): 612 to 856 s each on 16 vCPUs (AMD EPYC, Intel Xeon)."]}